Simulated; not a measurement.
{"property": "capture of carriers at a defect's level", "host": "4H-SiC", "formula": "SiC", "space_group": "P6_3mc", "defect": "O on a site of C next to S on a site of C", "symbol": "O_C–S_C", "level": "(+2/+1)", "lies_on": "the hexagonal site of C and the hexagonal site of C", "series": ["Capture at the levels of O_C–S_C in 4H-SiC", "Capture at the (+2/+1) level of O_C in 4H-SiC, alone and with a neighbouring defect", "Capture at the (+2/+1) level of S_C in 4H-SiC, alone and with a neighbouring defect"], "method": "Every value is calculated by DFT, and not measured, in our plane-wave PAW DFT code. Each is under its method's name: the screened hybrid HSE06; DD-r²SCAN, which is r²SCAN with a share of 1/ε∞ = 0.151 of unscreened exact exchange; the middle-range hybrid HISS; or plain r²SCAN, whose gap is too narrow. The cell has 160 sites, on r²SCAN's lattice, with a shifted 2×2×2 k-mesh and smooth cutoffs centred on 510 eV (HSE06 and HISS) and 540 eV (DD-r²SCAN and r²SCAN). Each charge's start came from a search of many sites, shapes and spins in r²SCAN and HSE06, on an earlier build. HSE06 relaxed those starts. To find two states that a downhill path joins, one charge's structure is then given the other charge and relaxed. Each method relaxed both states at those spins, and followed each along the line through the minima, with closed shells kept unpolarised. Lower electronic states were searched for at both minima's structures, and not at the other points. The points take a looser SCF tolerance than the default, which moved a test's energy by under 0.2 meV. Where the carrier leaves its orbital on the defect, the difference of the two curves is extended as a straight line. Levels have Kumagai and Oba's correction (Phys. Rev. B 89, 195205), and count from that method's own band edges. The ions beyond the cell are added, as a second vibration that a point charge displaces, to the relaxation energies, Huang–Rhys factors, light, barriers and cross-sections. Cross-sections follow Alkauskas, Yan and Van de Walle (Phys. Rev. B 90, 075202), on each method's anharmonic curves. All take HSE06's electron–phonon coupling with the bands within 26 meV of the edge, uncorrected for the cell's charge, and a point charge's Sommerfeld factor at HSE06's harmonic mean mass. That analysis is by our own code. There is no spin–orbit coupling, dispersion term, vibrational entropy or narrowing of the gap by vibrations.", "lab_check": {"result": "This kind missed most of the marks that were set before it was compared with measurements. Only its levels passed. The figures are HSE06's, mostly for Si, Ge and GaN, and no gate oxide or silicon nitride was checked.", "levels": "Passed in HSE06 and DD-r²SCAN, and missed in the other two. 55 of 57 were found, and missed by 0.13 eV on average (10% of the gap), and by up to 0.67. DD-r²SCAN's missed by 0.13, HISS's by 0.18 and r²SCAN's by 0.28. Differences within a host missed by 0.14 eV, which is 90% of their mean size, though those over 0.2 eV had the right sign in 93% of pairs. The only three in oxides (Ga₂O₃ and ZnO) were all about 0.4 eV too shallow (34 to 71% of their depth). HSE06's gaps of GaN and AlN are 8% too narrow, and the other hybrids' 5 to 16% too wide. Oxides' gaps may be further off.", "relaxation_energies": "Missed. 20 were too large by 0.17 eV on average (53% of the measured mean), as an offset and not a factor, and the other hybrids' were larger still. In GaN about 0.07 eV of that comes from how the measured ones are defined. Changes within a host were good to 28%, and those over 0.1 eV had the right sign in 96% of pairs. Ten phonon energies were 37% too low, largely as they leave out the ions beyond the cell.", "light": "Missed. All 16 energies were too low, by 0.45 eV on average (17%; DD-r²SCAN's missed by 12% and HISS's by 11%) and by up to 1.3 in ZnO, though changes over 0.2 eV within a host all had the right sign. Ten widths in GaN were within 11% on average, but their order was unreliable.", "cross_sections": "Missed badly. 30 of 44 got a value. The 16 that release under three times their relaxation energy were off by a median factor of 10, and by up to 10⁵. The other 14 were off by a median factor of about 6,000, and by up to 10¹⁰ or more, nearly all too low, as were all 7 at attractive centres.", "barriers": "Missed. The cross-sections' own had a value for only 11, which missed by 0.02 eV on average, or as much as their size. Of the 16 classical barriers on the curves, 8 were under 0.1 eV, and the rest were 0.12 to 2.3 eV. So a high barrier or a small cross-section here doesn't show that the real capture is slow."}, "known_error": "A random sample, of 69 levels of 25 defects, was repeated in HSE06 in a cell about twice as large, at one k-point. In gaps over 2 eV the levels moved by 0.3% of the gap on average, the relaxation energies by 1.5% of their mean and the barriers by 5% of theirs. In narrower gaps those were 1.3%, 7% and 27%, the last mostly in a few cases. Cross-sections typically moved under twofold, but at worst by over 10⁵ (in Ge). By the later, fuller set of those repeats, about one in nine distances between the minima, and one in seven Huang–Rhys factors, moved by 10% or more. Searching 26 crossings in all coordinates changed their barriers by about 20% of their mean, and lowered 5 by over 0.1 eV. In a small cell, VASP's HSE06 repeated 172 sums of the two relaxation energies to 0.3% of their mean in the wider gaps, and to 0.5% in the narrower. In one more it ended in another electronic state, and was 55% higher. A barrier that rests on an extended curve is rough. Searching 61 defects again, with three times the random moves, found a lower state at 7 of their 183 stable charges (4%).", "definitions": "Q is the mass-weighted distance along the straight line from the higher charge's minimum (x = 0) to the lower's (x = 1). A charge's relaxation energy is its energy at the other's structure above its own minimum. Its phonon energy is from the cell's curvature along Q about that minimum, and its Huang–Rhys factor counts the phonons in its relaxation. A barrier on the curves is the least classical energy at which the two states meet, with the carrier at its band's edge. Tunnelling or a crossing off the line can make a real activation energy far lower, and a repulsive centre's field adds to it. Marcus's is (released − λ)²/4λ, for the mean relaxation energy λ, where the two are within twofold. A capture is inverted if it releases more than the final charge's relaxation energy. Light's energies are vertical ones, between the level and that band's edge. They're given where they lie in the gap and both charges keep the carrier on the defect, and don't show that it glows. A width is at half height, for a Gaussian. It takes one vibration along the line for all those in the cell, and so is narrower than they would give wherever soft and stiff ones both take part. A cross-section is for direct capture by many phonons alone, into one final structure, and is the coefficient over √(3kT/m), with the density-of-states mass. It leaves out capture through excited or hydrogen-like states, other vibrations, Auger capture and light, so a real one can be far larger. The carrier is taken to be in its band, though many oxides trap holes by themselves. A host's atom between the sites, with an empty site beside it, has sometimes just swung aside by about 1 Å, with its bonds whole. A small v is a vacancy.", "notes_with_values_in_HSE06_unless_they_name_another_method": ["Some of these results are doubtful; see the notes after them."], "band_gap_eV": {"HSE06": 3.14, "DD-r²SCAN": 3.5, "HISS": 3.68, "r²SCAN": 2.61}, "level_above_valence_band_eV": {"HSE06": 2.72, "DD-r²SCAN": 2.92, "HISS": 3.23, "r²SCAN": 2.24}, "distance_between_the_minima_u½Å": {"HSE06": 0.4, "DD-r²SCAN": 0.67, "HISS": 0.49, "r²SCAN": 0.35}, "longest_move_of_an_atom_Å": {"HSE06": 0.03, "DD-r²SCAN": 0.07, "HISS": 0.04, "r²SCAN": 0.03}, "part_of_each_relaxation_energy_from_ions_beyond_the_cell_eV": 0.09, "states": [{"charge": 2, "net_spin_μB": 0, "structure_in_HSE06": "One O lies 0.64 Å from a 4-fold site of C, with 3 Si at 1.77 to 1.88 Å. One S lies on a 4-fold site of C, with 4 Si at 2.17 to 2.47 Å and 1 O at 2.68 Å. Those two atoms are 2.68 Å apart. Of the host's other atoms, these have drawn together: Si–Si from 3.08 to 2.40 Å.", "relaxation_energy_eV": {"HSE06": 0.15, "DD-r²SCAN": 0.26, "HISS": 0.19, "r²SCAN": 0.14}, "phonon_energy_meV": {"HSE06": 57, "DD-r²SCAN": 57, "HISS": 59}, "Huang_Rhys_factor": {"HSE06": 1.8, "DD-r²SCAN": 3.8, "HISS": 2.4}}, {"charge": 1, "net_spin_μB": 1, "structure_in_HSE06": "One O lies 0.65 Å from a 4-fold site of C, with 3 Si at 1.77 to 1.88 Å. One S lies on a 4-fold site of C, with 4 Si at 2.16 to 2.50 Å and 1 O at 2.67 Å. Those two atoms are 2.67 Å apart. Of the host's other atoms, these have drawn together: Si–Si from 3.08 to 2.37 Å.", "relaxation_energy_eV": {"HSE06": 0.13, "DD-r²SCAN": 0.16, "HISS": 0.15, "r²SCAN": 0.1}, "phonon_energy_meV": {"HSE06": 48, "DD-r²SCAN": 41, "HISS": 46}, "Huang_Rhys_factor": {"HSE06": 1.5, "DD-r²SCAN": 2.5, "HISS": 2.0}}], "electron_capture": {"reaction": "O_C–S_C(+2) + e⁻ → O_C–S_C(+1)", "centre": "attractive", "energy_released_eV": {"HSE06": 0.42, "DD-r²SCAN": 0.58, "HISS": 0.45, "r²SCAN": 0.37}, "barrier_rests_on_an_extended_curve_in": "HSE06, DD-r²SCAN and HISS", "barrier_on_the_curves_eV": {"HSE06": 0.16, "DD-r²SCAN": 0.37, "HISS": 0.19}, "Marcus's_barrier_eV": {"HSE06": 0.14, "DD-r²SCAN": 0.16, "HISS": 0.12, "r²SCAN": 0.13}, "emitted_light_eV": {"HSE06": 0.29, "DD-r²SCAN": 0.42, "HISS": 0.31, "r²SCAN": 0.26}, "its_width_at_0_K_eV": {"DD-r²SCAN": 0.26}, "absorbed_light_that_frees_the_carrier_eV": {"HSE06": 0.57, "DD-r²SCAN": 0.84, "HISS": 0.64, "r²SCAN": 0.5}, "no_cross_section": "No usable electron–phonon coupling was obtained."}, "hole_capture": {"reaction": "O_C–S_C(+1) + h⁺ → O_C–S_C(+2)", "centre": "repulsive", "energy_released_eV": {"HSE06": 2.72, "DD-r²SCAN": 2.92, "HISS": 3.23, "r²SCAN": 2.24}, "barrier_rests_on_an_extended_curve_in": "HSE06, DD-r²SCAN and HISS", "barrier_on_the_curves_eV": {"HSE06": "over 2.5", "DD-r²SCAN": "over 2.5", "HISS": "over 2.5"}, "Marcus's_barrier_eV": {"HSE06": "over 2.5", "DD-r²SCAN": "over 2.5", "HISS": "over 2.5", "r²SCAN": "over 2.5"}, "emitted_light_eV": {"HSE06": 2.57, "DD-r²SCAN": 2.66, "HISS": 3.04, "r²SCAN": 2.1}, "its_width_at_0_K_eV": {"HSE06": 0.29, "DD-r²SCAN": 0.37, "HISS": 0.32}, "absorbed_light_that_frees_the_carrier_eV": {"HSE06": 2.85, "DD-r²SCAN": 3.08, "HISS": 3.37, "r²SCAN": 2.34}, "doubts_on_the_cross_section": "In HSE06 the capture releases over three times its relaxation energy, where one vibration gives far too little, and other routes usually take over.", "direct_multiphonon_cross_section_at_300_K_cm²": {"HSE06": "under 1e-24", "DD-r²SCAN": "under 1e-24", "HISS": "under 1e-24"}, "in_HSE06": {"coupling_eV_per_u½Å": 0.016, "coupling_taken_at": "O_C–S_C(+1)", "Sommerfeld_factor_at_300_K": 0.0028}}, "agreement_between_methods": {"the_level_lies": {"in the gap's upper half": "HSE06, DD-r²SCAN, HISS and r²SCAN"}, "the_lower_barrier_on_the_curves_is": {"the electron's": "HSE06, DD-r²SCAN and HISS"}, "the_electron's_capture_is": {"inverted": "HSE06, DD-r²SCAN, HISS and r²SCAN"}, "the_hole's_capture_is": {"inverted": "HSE06, DD-r²SCAN, HISS and r²SCAN"}, "range_of_λ_among_the_hybrids_as_percent_of_its_mean": 41}, "atoms_in_HSE06": {"orbital_that_takes_the_carrier": "By Löwdin's projections at x = 0.5 and one k-point, which can make like atoms differ, it has 9% on Si1 (mostly p) and 6% on Si3 (mostly p), and 27% on the half of the atoms that is furthest from the defect.", "bonds_and_near_distances_that_change_most_Å_from_+2_to_+1": ["Si3–S1 2.465 → 2.498", "Si3–Si7 2.403 → 2.372", "Si1–O1 1.770 → 1.796", "Si2–O1 1.787 → 1.770", "C2–Si8 1.929 → 1.913", "Si1–C1 1.834 → 1.845"], "columns": "atom | place at x = 0, in Å from the defect's middle | move to x = 1, in Å | moments at x = 0 and 1, in μB | Bader charges likewise", "nearest_atoms": ["O1 | 0.46 1.25 -0.17 | -0.03 -0.01 0.01 | 0.00 0.03 | -1.73 -1.75", "S1 | -0.46 -1.25 0.17 | -0.01 -0.01 0.00 | 0.00 0.02 | -1.55 -1.56", "Si1 | 0.91 1.37 -1.88 | 0.02 -0.01 0.00 | 0.00 0.07 | 2.94 2.89", "Si2 | -0.68 2.29 0.72 | 0.00 0.00 0.01 | 0.00 0.02 | 2.94 2.93", "Si3 | 1.49 0.08 0.89 | 0.02 0.02 0.00 | 0.00 0.07 | 2.12 2.04", "Si4 | -0.53 -3.30 0.85 | -0.01 -0.01 0.00 | 0.00 0.02 | 2.86 2.85", "Si5 | -2.30 -0.30 0.84 | 0.00 0.00 0.00 | 0.00 0.01 | 2.85 2.85", "Si6 | -0.55 -1.30 -2.00 | 0.01 0.00 0.01 | 0.00 0.02 | 2.85 2.84", "Si7 | 2.74 2.13 0.93 | -0.01 0.00 -0.01 | 0.00 0.04 | 2.21 2.19", "C1 | -0.59 2.27 -2.43 | 0.01 0.00 0.01 | 0.00 0.01 | -2.87 -2.88", "C2 | 2.51 2.22 -2.33 | 0.01 0.01 -0.01 | 0.00 0.01 | -2.83 -2.87", "Si8 | 2.54 2.25 -4.26 | 0.00 0.00 0.00 | 0.00 0.02 | 2.85 2.85"]}, "curves_in_HSE06": {"columns": "x | Q in u½Å | the cell's energy in eV above its own minimum, of O_C–S_C(+2) | of O_C–S_C(+1). Brackets mark a point that the curve leaves out, as one charge's electrons are changing their state there or before it, and a dash one that wasn't obtained.", "points": ["-6.44 | -2.59 | 2.597 | –", "-4.72 | -1.90 | 1.398 | –", "-3.08 | -1.24 | 0.599 | (0.707)", "-1.49 | -0.60 | 0.139 | (0.230)", "0.00 | 0.00 | 0.000 | (0.039)", "0.25 | 0.10 | 0.004 | 0.025", "0.50 | 0.20 | 0.016 | 0.011", "0.75 | 0.30 | 0.036 | 0.003", "1.00 | 0.40 | 0.064 | 0.000", "2.77 | 1.11 | 0.488 | 0.145", "4.58 | 1.84 | 1.337 | 0.614", "6.34 | 2.55 | 2.561 | 1.414", "8.14 | 3.27 | (4.213) | 2.611"]}, "host_crystal": {"primitive_cell_Å": ["3.0779 0.0000 0.0000", "-1.5390 2.6655 0.0000", "0.0000 0.0000 10.0772"], "supercell_matrix": [[0, 4, 0], [2, -1, -1], [-5, -2, 0]], "nearest_image_Å": 12.3, "means_over_directions_in_r²SCAN": {"optical_permittivity": 6.64, "static_permittivity": 10.0, "mean_longitudinal_optical_phonon_meV": 121}, "masses_of_one_band_and_valley_in_HSE06": {"electron": {"density_of_states": 0.35, "harmonic_mean": 0.34}, "hole": {"density_of_states": 1.6, "harmonic_mean": 0.68}}}, "notes_on_the_results": {"notes_with_values_in_HSE06_unless_they_name_another_method": ["At its own structure O_C–S_C(+1) has a lower electronic state than the one whose values are given: by 0.04 eV in r²SCAN (net spin 0 μB).", "In HSE06 the curves leave out one or more points at or between the minima, from where the energy or slope breaks from their trend, so barriers beyond that are less sure.", "In HSE06 the carrier's orbital reaches across much of the cell, so its values may depend on the cell's size.", "In r²SCAN the two states didn't keep one localised orbital and their own minima along the line, so there are no curves."]}, "run_times": ["HSE06 relaxation and search for lower electronic states in our DFT code, 3 runs (160 atoms): 26 to 38 s each on one H100.", "HSE06 in our DFT code: both charges' relaxations, the points of both curves, and the searches for lower electronic states (160 atoms): 241 s on one H100.", "HSE06 relaxation of the perfect supercell, and band edges in the primitive cell, in our DFT code (160 atoms): 17 s on one H200.", "HSE06 electron–phonon couplings with the band edges in our DFT code (160 atoms): 110 s on one H100.", "DD-r²SCAN in our DFT code: both charges' relaxations, the points of both curves, and the searches for lower electronic states (160 atoms): 292 s on one H100.", "DD-r²SCAN relaxation of the perfect supercell, and band edges in the primitive cell, in our DFT code (160 atoms): 22 s on one H200.", "HISS in our DFT code: both charges' relaxations, the points of both curves, and the searches for lower electronic states (160 atoms): 278 s on one H100.", "HISS relaxation of the perfect supercell, and band edges in the primitive cell, in our DFT code (160 atoms): 24 s on one H200.", "r²SCAN in our DFT code: both charges' relaxations, the points of both curves, and the searches for lower electronic states (160 atoms): 928 s on 32 vCPUs (Intel Xeon 6975P-C).", "r²SCAN relaxation of the perfect supercell, and band edges in the primitive cell, in our DFT code (160 atoms): 27 s on 32 vCPUs (AMD EPYC)."]}